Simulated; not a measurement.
{"formula": "Rb2PdBr6", "space_group": "Fm-3m", "property": "band gap", "method": {"name": "HSE06, without phonons or spin–orbit coupling, but for the values that name the coupling", "program": "dft", "known_error": "In our tests on nine compounds of Pd, Pt or Ir without moments, none an oxide, fluoride or chloride, HSE06 missed the measured gap by 0.3 eV on average, either way."}, "structure": {"cell": {"a": 10.308}, "sites": [["Rb", "8c", 0.25, 0.25, 0.25], ["Pd", "4a", 0, 0, 0], ["Br", "24e", 0.241, 0, 0]], "relaxed_in": "r²SCAN+rVV10", "starting_structure": "a calculated one from the Materials Project"}, "values": {"band_gap_eV": 1.3, "gap_type": "indirect, but nearly direct", "valence_top_at": "Γ", "conduction_bottom_at": "X", "least_direct_gap_eV": 1.32, "least_direct_gap_at": "X", "band_gap_with_spin_orbit_eV": 1.23}, "ground_state": {"method": "r²SCAN+rVV10", "program": "dft", "energy_above_hull_meV_per_atom": 0, "band_gap_eV": 0.57, "magnetic_order": "none"}, "notes_on_the_results": {"notes": ["The gap with spin–orbit coupling is HSE06's, less the 0.07 eV that the coupling takes from the gap in r²SCAN on this structure."]}, "run_times": {"this_property": ["HSE06 single point (9 atoms, 4×4×4 k-mesh): 17 s on 16 vCPUs (Intel Xeon).", "r²SCAN single point, 2 runs (9 atoms): 6 s (4×4×4 k-mesh) and 6 s (5×5×5 k-mesh) on 4 vCPUs (AMD EPYC).", "r²SCAN single point with band energies, 2 runs (9 atoms, 5×5×5 k-mesh): 7 s (bands at 6 k-points) and 11 s (bands at 33 k-points) on 4 vCPUs (AMD EPYC).", "r²SCAN+SOC single point with band energies (9 atoms, 4×4×4 k-mesh, with a search for the band edges over many further k-points): 8 s on 16 vCPUs (AMD EPYC).", "Together these used 8.7 vCPU-minutes.", "Of these, the runs added for a study of the band edges with spin–orbit coupling (methods run: r²SCAN, r²SCAN+SOC) used 4.1 vCPU-minutes.", "A calculation may also rest on runs that weren't added for it."]}}